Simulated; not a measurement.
{"formula": "YbGa4Ge2", "space_group": "I4cm", "property": "orbital make-up of the electronic states", "method": {"name": "r²SCAN, with Löwdin's projections of the states", "program": "our DFT code", "known_error": "In our tests on 61 crystals, our DFT code and VASP agreed within 0.05 eV on a centre and 1 point on a share nine times in ten, but another choice of orbitals often changes a share by 10 to 60% of itself, and typically moves a centre by 0.1 eV, or by 0.3 for an early metal's d and 0.7 for a metal's p."}, "notes": ["Our DFT code projects the states on free atoms' orbitals, made orthogonal by Löwdin's method, and our own script averages over energy, so counts and shares are approximate.", "A shell's centre is the mean energy of the middle 80% of its filled states, over all its element's atoms, and its marks are the means around their 10% and 90% points. Its count includes its share of the bonds, so a formally empty shell has one too.", "Energies are from the Fermi level, and states are counted down to −12 eV, or −17 for Yb 5d, Ga 4s, Ga 4p, Ge 4s and Ge 4p. A shell may have gaps between its marks, so its centre is a mean and needn't be a level. Weight in a distant band can pull a mark far out, and the centre too.", "Densities of states are of both spins, and are converged to about 5%, except beside narrow peaks and in dips. Those at the Fermi level are averaged over about 0.1 eV, so beside a steep edge they take in its tail.", "The rest of the states lies in shells that aren't named, such as most elements' outer s, or in no orbital, as between the atoms. Most metals' empty p shells aren't projected on, so their neighbours' counts and shares take in part of that weight.", "The d shell of Yb is wide enough to take in part of the neighbours' states, so its weight in the filled states and at the Fermi level can be too high.", "These states are calculated without spin–orbit coupling, which would split Yb 4f.", "The remaining notes are on the crystal's structure and ground state.", "r²SCAN binds trivalent Yb too weakly, by about 0.6 eV for each Yb atom beyond its usual error, and divalent YbCl₂ by 0.4, in our tests against measurement. It also puts Yb's filled 4f levels too high, which narrows the gap of a compound of divalent Yb or closes it."], "caution": "The crystal's structure or ground state is in some doubt; see the notes after the results.", "values": {"filled_shells": {"Yb 5d": {"electrons_per_atom": 1.9, "centre_eV": -4.29, "lower_mark_eV": -9.7, "upper_mark_eV": -0.8}, "Yb 4f": {"electrons_per_atom": 13.7, "centre_eV": -0.54, "lower_mark_eV": -0.7, "upper_mark_eV": -0.4}, "Ga 4s": {"electrons_per_atom": 1.0, "centre_eV": -6.89, "lower_mark_eV": -10.4, "upper_mark_eV": -2.8}, "Ga 4p": {"electrons_per_atom": 2.0, "centre_eV": -3.9, "lower_mark_eV": -9.2, "upper_mark_eV": -1.1}, "Ge 4s": {"electrons_per_atom": 1.3, "centre_eV": -8.51, "lower_mark_eV": -11.7, "upper_mark_eV": -3.1}, "Ge 4p": {"electrons_per_atom": 2.5, "centre_eV": -3.57, "lower_mark_eV": -8.5, "upper_mark_eV": -1.0}}, "states_at_the_fermi_level_per_eV_per_atom": 0.39, "mean_states_per_eV_per_atom_in_ranges_from_the_fermi_level": {"−1.5 to 0 eV": 1.57, "−0.3 to 0 eV": 0.39, "0 to 0.3 eV": 0.3, "0 to 1.5 eV": 0.35}, "shares_at_the_fermi_level_percent": {"Ga 4p": 29, "Ge 4p": 25, "Yb 4f": 23, "Yb 5d": 10, "Ga 4s": 6, "Ge 4s": 5, "the rest": 3}, "states_at_the_fermi_level_per_eV_per_atom_of_its_element": {"Yb 5d": 0.27, "Yb 4f": 0.63, "Ga 4s": 0.044, "Ga 4p": 0.2, "Ge 4s": 0.069, "Ge 4p": 0.34}}, "structure": {"cell": {"a": 6.067, "c": 15.02}, "sites": [["Yb", "4b", 0.5, 0, 0], ["Ga", "4a", 0, 0, 0.0808], ["Ga", "4a", 0, 0, 0.413], ["Ga", "8c", 0.3287, 0.8287, 0.1673], ["Ge", "8c", 0.1584, 0.6584, 0.8304]], "relaxed_in": "r²SCAN", "starting_structure": "a calculated one from the Materials Project"}, "ground_state": {"method": "r²SCAN", "program": "our DFT code", "energy_above_hull_meV_per_atom": 91, "magnetic_order": "none"}, "notes_on_the_results": {"notes": ["Within 1.5 eV of the Fermi level the density of states, per eV and atom and averaged over about 0.1 eV, is highest (7.82) at −0.55 eV. It stays above half of that from −0.68 to −0.43 eV. Within 1.5 eV of the Fermi level it is lowest (0.27) at +0.20 eV.", "The remaining notes are on the crystal's structure and ground state.", "The crystal's relaxation moved far from the starting structure."]}, "run_times": {"this_property": ["Our DFT code, r²SCAN single point with density of states (14 atoms, 7×7×7 k-mesh, 12×12×12 k-mesh for the density of states): 80 s on 16 vCPUs (AMD EPYC)."]}}